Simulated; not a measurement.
{"formula": "KNaPb2Cl6", "space_group": "R3", "property": "orbital make-up of the electronic states", "method": {"name": "r²SCAN+rVV10, with Löwdin's projections of the states", "program": "our DFT code", "known_error": "In our tests on 61 crystals, our DFT code and VASP agreed within 0.05 eV on a centre and 1 point on a share nine times in ten, but another choice of orbitals often changes a share by 10 to 60% of itself, and typically moves a centre by 0.1 eV, or by 0.3 for an early metal's d and 0.7 for a metal's p."}, "notes": ["Our DFT code projects the states on free atoms' orbitals, made orthogonal by Löwdin's method, and our own script averages over energy, so counts and shares are approximate.", "A shell's centre is the mean energy of the middle 80% of its filled states, over all its element's atoms, and its marks are the means around their 10% and 90% points. Its count includes its share of the bonds, so a formally empty shell has one too.", "Energies are from the valence-band top, and states are counted down to −17 eV. A shell may have gaps between its marks, so its centre is a mean and needn't be a level. Weight in a distant band can pull a mark far out, and the centre too.", "The shares of the highest filled and the lowest empty state are means over any states that are degenerate with them. Those within 0.3 eV can differ, since a flatter band nearby can outweigh that state.", "The rest of the states lies in shells that aren't named, such as most elements' outer s, or in no orbital, as between the atoms. Most metals' empty p shells aren't projected on, so their neighbours' counts and shares take in part of that weight.", "These states are calculated without spin–orbit coupling, which would split Pb 6p.", "The remaining notes are on the crystal's structure and ground state.", "Without spin–orbit coupling, the gap in r²SCAN+rVV10 of a halide of Tl or Pb is typically about 10% too narrow.", "With spin–orbit coupling a gap in r²SCAN+rVV10 is usually too narrow, so it needn't be nearer the real one than the gap without."], "structure": {"cell": {"a": 7.417, "c": 19.054}, "sites": [["K", "3a", 0, 0, 0], ["Na", "3a", 0, 0, 0.4883], ["Pb", "3a", 0, 0, 0.2836], ["Pb", "3a", 0, 0, 0.7908], ["Cl", "9b", -0.011, 0.3007, 0.8849], ["Cl", "9b", 0.037, 0.6374, 0.0529]], "relaxed_in": "r²SCAN+rVV10", "starting_structure": "a calculated one from the Alexandria database"}, "values": {"filled_shells": {"K 3p": {"electrons_per_atom": 6.0, "centre_eV": -12.02, "lower_mark_eV": -12.1, "upper_mark_eV": -12.0}, "Pb 6s": {"electrons_per_atom": 2.0, "centre_eV": -6.18, "lower_mark_eV": -8.0, "upper_mark_eV": -0.7}, "Pb 6p": {"electrons_per_atom": 1.2, "centre_eV": null, "lower_mark_eV": null, "upper_mark_eV": -2.1}, "Cl 3p": {"electrons_per_atom": 5.6, "centre_eV": -2.02, "lower_mark_eV": -3.2, "upper_mark_eV": -1.2}}, "shares_within_0.3_eV_of_the_valence_band_top_percent": {"Cl 3p": 71, "Pb 6s": 25, "Pb 6p": 3, "the rest": 1}, "shares_within_0.3_eV_of_the_conduction_band_bottom_percent": {"Pb 6p": 79, "Cl 3p": 8, "the rest": 13}, "shares_of_the_highest_filled_state_percent": {"Cl 3p": 71, "Pb 6s": 26, "Pb 6p": 3, "the rest": 1}, "shares_of_the_lowest_empty_state_percent": {"Pb 6p": 79, "Cl 3p": 6, "the rest": 15}}, "ground_state": {"method": "r²SCAN+rVV10", "program": "our DFT code", "energy_above_hull_meV_per_atom": 61, "magnetic_order": "none"}, "notes_on_the_results": {"notes": ["Part of Pb 6p lies far down, among the s bands, which pull its lower mark down to −14.3 eV, and can pull its centre too, which comes out at −4.55 eV, so neither is given as a value.", "The highest energy at which K 3p holds most of the states is −11.93 eV, and the next band begins 4.15 eV above that."]}, "run_times": {"this_property": ["Our DFT code, r²SCAN+rVV10 single point with density of states (10 atoms, 4×4×4 k-mesh, 9×9×9 k-mesh for the density of states): 15 s on 16 vCPUs (AMD EPYC)."]}}